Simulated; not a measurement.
{"property": "core-level binding energies and their shifts (XPS)", "surface": "β-Si₃N₄(0001) with 6.0 NH₂ and 6.0 NH per nm²", "species": "What this step leaves on the surface.", "step": "Co-reactant's ligand exchange, on β-Si₃N₄(0001) with 6.0 NH₂ and 6.0 NH per nm²: first MoCl₅ binds at N–H and loses Cl as HCl; and in this step N₂H₄ replaces the grafted group's Cl with NHNH₂, releasing HCl", "equation": "N–MoCl₄* + N₂H₄ → N–MoCl₃(NHNH₂)* + HCl", "notation": "A star marks what is bound to the surface. The atoms before a grafted atom count the surface's hydrogens that its ligands have taken, and it may be bonded to more.", "molecules": ["MoCl₅, molybdenum pentachloride", "N₂H₄, hydrazine", "HCl, hydrogen chloride"], "structure_from": "r²SCAN+rVV10 in our DFT code relaxed it, after a search with a learned potential. In that functional the step's energy is +0.41 eV, where a negative one is downhill. That doesn't show that the step occurs, and the product may have lower forms.", "series": ["Core levels after a step on several surfaces: first MoCl₅ binds at X–H and loses Cl as HCl; and in this step N₂H₄ replaces the grafted group's Cl with NHNH₂, releasing HCl, changing the surface", "Core levels after a step on β-Si₃N₄(0001) with 6.0 NH₂ and 6.0 NH per nm²: first MCl₅ binds at N–H and loses Cl as HCl; and in this step N₂H₄ replaces the grafted group's Cl with NHNH₂, releasing HCl, changing the central atom M", "Core levels after a step on β-Si₃N₄(0001) with 6.0 NH₂ and 6.0 NH per nm²: first a precursor of Mo binds at N–H and loses Cl as HCl; and in this step N₂H₄ replaces the grafted group's Cl with NHNH₂, releasing HCl, changing the rest of the precursor", "Core levels after a step on β-Si₃N₄(0001) with 6.0 NH₂ and 6.0 NH per nm²: first MoCl₅ binds at N–H and loses Cl as HCl; and in this step HY replaces the grafted group's Cl with Y, releasing HCl, changing the molecule HY"], "slab": "The slab was cut from the bulk crystal, with five atomic planes. Its lowest layers are held at the bulk's places, and their cut bonds are capped with H. Its top was annealed with the learned potential PET-MAD-S 1.6, and r²SCAN+rVV10 then chose among several forms. Here its cell has 45 Si, 71 N, 47 H, Mo and 3 Cl in all, on 1.50 nm², which makes 0.67 of the added species per nm². The crystal's own narrow channels run straight through the slab, to its held back.", "definition": "A binding energy is the energy that takes one electron out of that atom's core shell, with the other electrons relaxed and the nuclei held, as in the main line of an X-ray photoelectron spectrum (XPS). It counts from the clean face's vacuum level, with the substrate's own lines held where they are on the clean face, as spectra are aligned in practice. A measured spectrum counts from the sample's Fermi level, and so lies several eV lower, so it's the distances between the lines here, the substrate's included, that compare with one. A shift is this line less the other, so that a positive one is a higher binding energy. Its initial-state part is the change in the depth of the shell's Kohn–Sham level without a hole, and its final-state part is the rest, which is negative where the hole is better screened. Satellites, multiplets and vibrations are left out.", "method": "Plane-wave PAW DFT in VASP 6.6.1, in r²SCAN, HSE06 and PBEsol, all on that one structure, with a cutoff of 450 eV, real-space projectors, Gaussian smearing of 0.05 eV, the Γ point, and the Coulomb kernel cut off across the vacuum. The PAW files are Si_GW, N_GW, H, Mo_sv and Cl_GW. Each energy is the difference of two self-consistent total energies, with and without the hole (ΔSCF). The hole is spherical and has no spin, and the rest of the core is frozen. The runs are spin-polarised, with the total moment held at 1 μB. The electron leaves the slab. Our own classical correction turns the thin slab, with a hole in every cell, into a thick solid with one hole. It treats the hole as a charge in a layered dielectric (after Komsa and Pasquarello, Phys. Rev. Lett. 110, 095505, 2013), whose permittivity is the slab's own answer to a field in r²SCAN. With a hole the bands' fillings are held, with few or no empty bands, so VASP's warnings of too few bands and of their order are expected. The energy is minimised until a step gains under 3 meV, or for at most 21 steps (twice, if those still gain over 30), in PBEsol from the ground state's orbitals, and then in each other functional from the last one's. That aims at the state which grows out of the ground state, though where the hole pulls an empty level down, electrons can drift into it. Charges are Bader's, from critic2, and count the hole's own. They're only a rough guide to a shift, since a hole makes its atom's basin swell, and the border between two atoms of one element moves easily. So a species' gain of Bader electrons overstates what the hole draws from the slab, most of all where its atom is bonded to the surface. A bond here is a distance within about 0.4 Å of the sum of two covalent radii.", "scale": "", "known_errors": "Our lab check was on OH, water and small molecules on oxides, half of them on TiO₂. r²SCAN missed 14 measured shifts between two lines of one element in one sample by 0.30 eV on average, or 11% of their mean size (HSE06 by 0.31 eV and PBEsol by 0.29 eV), and by 1.1 at most, and had the right sign in 14 of the 14 of 0.2 eV or more. It missed 4 distances between lines of unlike elements by 0.34 eV on average, or 0.16% (HSE06 by 0.26 eV and PBEsol by 0.53 eV), and by 0.5 at most. That met our own marks. It had no case like this one, with such a species on this sort of substrate, so these values' errors may be larger. A transition metal's own line in a compound is less sure: r²SCAN missed 6 measured shifts of Ti, Cr, Fe and Co between gases by 0.45 eV on average, or 18% (HSE06 by 0.30 eV). The scale of Mo is set in a metallic crystal, and carries over to other materials less well. On such scales r²SCAN's binding energies of gases were off from measurements by -0.1 to +0.1 eV for Sn, -1.2 to -0.3 eV for Ti, -1.1 to -0.3 eV for Cr, +0.3 to +0.4 eV for Fe and +0.2 to +0.9 eV for Co (at most 0.3%), and no other element was tested. A distance between such a line and another element's has that error too, and shifts between like compounds should be surer. On the molecules by which we chose the PAW files, r²SCAN's shifts differed on average from those of all-electron PySCF, whose whole core relaxes, by 0.17 eV for Mo (3%; 4 molecules; 0.04 eV in the final-state part alone), 0.09 eV for Cl (3%; 7 molecules; 0.03 eV in the final-state part alone), 0.04 eV for N (1%; 8 molecules; 0.02 eV in the final-state part alone) and 0.18 eV for Si (7%; 6 molecules; 0.11 eV in the final-state part alone). In tests on a few insulators and semiconductors, a line moved by 0.03 eV on average and 0.16 at most with the holes twice as far apart, at the same coverage (21 holes, in PBEsol); by 0.03 eV on average and 0.10 at most with a thicker slab (9 holes, in PBEsol); by 0.01 eV on average and 0.08 at most with a finer k-mesh (15 holes, in PBEsol); by 0.03 eV on average and 0.13 at most with a cutoff of 600 eV and exact projectors (9 holes, in r²SCAN). Between our thin slabs of one compound, the distance of the substrate's own lines from each other varies by up to about 0.4 eV (0.7 in SrTiO₃). No shift of a surface species from a free molecule was checked against measurements, and such a one also has the error of the face's vacuum level. The lines are for this coverage, and include the field of the species in the other cells. In three PBEsol tests outside metals, a quarter of the coverage moved a line by 0.14 to 0.37 eV, or 14 to 27% of the species' change to the vacuum level. A line also depends on its structure: bonds 0.02 Å shorter moved one molecule's Hf 4f by 0.22 eV.", "substrate": {"about": "Its own lines are of a hole on one atom near the clean slab's middle, which is only 4 Å under its outermost atoms, moved by their initial-state shifts to the mean of that element's atoms there.", "binding_energy_eV": {"Si 2p3/2": {"r²SCAN": 104.67, "HSE06": 104.68, "PBEsol": 104.55}, "N 1s": {"r²SCAN": 400.42, "HSE06": 400.44, "PBEsol": 400.55}}, "standard_deviation_of_those_atoms'_levels_in_r²SCAN_eV": {"Si": 0.05, "N": 0.1}, "electronic_permittivity_in_the_slab's_middle_in_r²SCAN": 4.1, "change_of_the_vacuum_level_from_the_clean_face's_in_r²SCAN_eV": 1.46}, "lines": [{"line": "Mo 3d5/2", "atom": "Mo1", "which_is": "Mo in Cl3H3MoN2, bonded to N and 3 Cl, and to N of the surface", "atoms_like_it_with_itself": 1, "bond_lengths_ang": {"N": [1.95], "Cl": [2.37, 2.39, 2.39], "surface N": [1.76]}, "height_over_the_clean_face's_outermost_heavy_atom_ang": 1.7, "doubt": "The atom has a moment, so its measured line is split by the hole's spin, and this is only about the mean of those parts. The functionals differ by over 1 eV, which is far more than usual.", "binding_energy_eV": {"r²SCAN": 233.99, "HSE06": 234.59, "PBEsol": 233.59}, "shifts": [{"from": "free Mo(CO)6's Mo bonded to 6 C", "eV": {"r²SCAN": -0.86, "HSE06": -0.25, "PBEsol": -1.21}, "initial-state_part_in_r²SCAN_eV": 0.15, "final-state_part_in_r²SCAN_eV": -1.01}], "in_r²SCAN": {"bader_charge_without_and_with_the_hole_e": [2.07, 1.77], "species'_gain_of_bader_electrons_with_the_hole": 0.53, "moment_without_and_with_the_hole_muB": [0.91, 0.86], "correction_for_the_hole's_images_already_included_eV": 2.28}}, {"line": "Cl 2p3/2", "atom": "Cl2", "which_is": "Cl in Cl3H3MoN2, bonded to Mo", "atoms_like_it_with_itself": 3, "bond_lengths_ang": {"Mo": [2.37]}, "height_over_the_clean_face's_outermost_heavy_atom_ang": 2.3, "binding_energy_eV": {"r²SCAN": 201.91, "HSE06": 201.91, "PBEsol": 202.0}, "shifts": [{"from": "free HCl's Cl bonded to H", "eV": {"r²SCAN": -5.48, "HSE06": -5.48, "PBEsol": -5.39}, "initial-state_part_in_r²SCAN_eV": -2.78, "final-state_part_in_r²SCAN_eV": -2.7}], "in_r²SCAN": {"bader_charge_without_and_with_the_hole_e": [-0.62, 0.04], "species'_gain_of_bader_electrons_with_the_hole": 0.22, "range_of_the_like_atoms'_initial-state_shifts_from_this_one_eV": [-0.2, 0.21], "correction_for_the_hole's_images_already_included_eV": 2.38}}, {"line": "N 1s", "atom": "N3", "which_is": "N in Cl3H3MoN2, bonded to H, N and Mo", "atoms_like_it_with_itself": 1, "bond_lengths_ang": {"H": [1.01], "N": [1.42], "Mo": [1.95]}, "height_over_the_clean_face's_outermost_heavy_atom_ang": 2.4, "binding_energy_eV": {"r²SCAN": 402.2, "HSE06": 402.2, "PBEsol": 402.31}, "shifts": [{"from": "the substrate's own line", "eV": {"r²SCAN": 1.78, "HSE06": 1.76, "PBEsol": 1.76}, "initial-state_part_in_r²SCAN_eV": 1.76, "final-state_part_in_r²SCAN_eV": 0.02}, {"from": "free N2H4's N bonded to 2 H and N", "eV": {"r²SCAN": -3.76, "HSE06": -3.8, "PBEsol": -3.69}, "initial-state_part_in_r²SCAN_eV": -0.75, "final-state_part_in_r²SCAN_eV": -3.01}], "in_r²SCAN": {"bader_charge_without_and_with_the_hole_e": [-0.84, -0.9], "species'_gain_of_bader_electrons_with_the_hole": 0.27, "correction_for_the_hole's_images_already_included_eV": 2.36}}, {"line": "N 1s", "atom": "N4", "which_is": "N in Cl3H3MoN2, bonded to 2 H and N", "atoms_like_it_with_itself": 1, "bond_lengths_ang": {"H": [1.02, 1.02], "N": [1.42]}, "hydrogen_bonds": ["accepted from N, 2.11 Å from the H", "donated to Cl, 2.38 Å from the H"], "height_over_the_clean_face's_outermost_heavy_atom_ang": 2.7, "binding_energy_eV": {"r²SCAN": 403.3, "HSE06": 403.32, "PBEsol": 403.32}, "shifts": [{"from": "the substrate's own line", "eV": {"r²SCAN": 2.88, "HSE06": 2.89, "PBEsol": 2.77}, "initial-state_part_in_r²SCAN_eV": 1.93, "final-state_part_in_r²SCAN_eV": 0.95}, {"from": "free N2H4's N bonded to 2 H and N", "eV": {"r²SCAN": -2.66, "HSE06": -2.67, "PBEsol": -2.68}, "initial-state_part_in_r²SCAN_eV": -0.58, "final-state_part_in_r²SCAN_eV": -2.08}], "in_r²SCAN": {"bader_charge_without_and_with_the_hole_e": [-0.8, -0.94], "species'_gain_of_bader_electrons_with_the_hole": 0.21, "correction_for_the_hole's_images_already_included_eV": 2.42}}, {"line": "N 1s", "atom": "N5", "which_is": "surface N bonded to Si, and to Mo of the species", "atoms_like_it_with_itself": 1, "bond_lengths_ang": {"Si": [1.73], "species Mo": [1.76]}, "hydrogen_bonds": ["accepted from N, 1.75 Å from the H"], "height_over_the_clean_face's_outermost_heavy_atom_ang": 0.0, "binding_energy_eV": {"r²SCAN": 400.53, "HSE06": 400.64, "PBEsol": 400.7}, "shifts": [{"from": "the substrate's own line", "eV": {"r²SCAN": 0.11, "HSE06": 0.2, "PBEsol": 0.15}, "initial-state_part_in_r²SCAN_eV": 0.72, "final-state_part_in_r²SCAN_eV": -0.61}], "in_r²SCAN": {"bader_charge_without_and_with_the_hole_e": [-1.5, -1.28], "correction_for_the_hole's_images_already_included_eV": 2.28}}, {"line": "N 1s", "atom": "N6", "which_is": "surface N bonded to 2 H and 2 Si", "atoms_like_it_with_itself": 1, "bond_lengths_ang": {"H": [1.05, 1.05], "Si": [1.8, 1.82]}, "hydrogen_bonds": ["donated to N, 1.96 Å from the H", "donated to N, 1.75 Å from the H"], "height_over_the_clean_face's_outermost_heavy_atom_ang": -1.4, "binding_energy_eV": {"r²SCAN": 402.83, "HSE06": 402.9, "PBEsol": 402.78}, "shifts": [{"from": "the substrate's own line", "eV": {"r²SCAN": 2.41, "HSE06": 2.47, "PBEsol": 2.23}, "initial-state_part_in_r²SCAN_eV": 1.97, "final-state_part_in_r²SCAN_eV": 0.44}], "in_r²SCAN": {"bader_charge_without_and_with_the_hole_e": [-1.85, -1.55], "correction_for_the_hole's_images_already_included_eV": 2.05}}], "agreement_of_the_functionals": {"shifts_whose_sign_they_agree_on": 8, "shifts_whose_sign_they_disagree_on": 0, "their_mean_span": "0.21 eV, or 8% of the shifts' mean size"}, "clean_face's_top_atoms'_binding_energies_in_r²SCAN_eV": ["N bonded to 2 H and Si, 0.0 Å deep: 402.16", "N bonded to H and 2 Si, 1.5 Å deep: 400.95", "N bonded to 3 Si, 1.2 Å deep: 400.59", "N bonded to 3 Si, 2.9 Å deep: 400.64"], "structure": {"about": "In Å, with z along the outward normal. The atoms with lines are numbered, and the rest of the species and the slab's nearest atoms follow.", "cell_ang": [[13.158, 0.0, 0.0], [-6.579, 11.395, 0.0], [0.0, 0.0, 23.0]], "atoms": ["Mo1 0.00 0.00 0.00", "Cl2 0.19 2.29 0.59", "N3 1.82 -0.08 0.69", "N4 2.74 -1.14 0.91", "N5 0.07 -0.03 -1.76", "N6 -2.09 0.89 -3.16", "Cl -2.30 0.19 0.63", "Cl -0.14 -2.33 0.51", "H 2.28 0.80 0.89", "H 2.20 -2.00 0.82", "H 3.04 -1.10 1.88", "H -2.77 0.28 -2.64", "H -1.26 0.83 -2.51", "Si 1.11 -0.16 -3.14", "Si -1.57 0.02 -4.65", "Si -2.78 2.58 -3.13", "H 3.81 -0.70 -0.86", "H 1.86 -3.42 -0.89", "H -4.26 0.36 -0.95", "H -0.63 -2.39 -2.44", "H 1.70 2.77 -1.52", "N -4.45 2.26 -3.01", "N -2.27 -1.53 -4.52", "N -2.22 3.27 -4.60", "N 2.12 1.21 -3.22", "N 0.14 -0.08 -4.60", "N 2.13 -1.52 -3.00", "N -2.26 3.35 -1.71", "H -1.38 -4.01 -1.46", "N -2.04 0.89 -6.06", "H -1.28 3.56 -1.60", "N -4.48 -0.14 -1.79", "Si -5.13 0.68 -3.15", "H 2.06 4.24 -0.91", "N -4.67 -0.13 -4.61"]}, "run_times": ["the ground state of a slab in VASP, in PBEsol and then r²SCAN and then HSE06, with its answer to a field (167 atoms): 2,796 s on 16 vCPUs (AMD EPYC).", "a core hole of a slab in VASP, in PBEsol and then r²SCAN and then HSE06, 6 runs (167 atoms): 1,604 to 2,462 s each on 16 vCPUs (AMD EPYC, Intel Xeon)."]}